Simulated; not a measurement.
{"material": "amorphous SiO₂/largely crystalline HfO₂ with an oxide layer of 75% Dy and 25% Sr", "family": "dipole layers between amorphous silica and largely crystalline hafnia", "design": {"dopant": "Dy", "codopant": "Sr", "share": 25}, "added_cations_1e14_per_cm2": {"Dy": 5.44, "Sr": 1.81}, "method": "Learned potentials made this structure. NEP89 quenched the two films, and PET-MAD relaxed them, and then, with every mass set to 25 u, melted the middle of the stack at 5000 K, held it at 3200 K for 4.5 ps, cooled it to 1400 K in 9 ps and then to 100 K, and relaxed it. r²SCAN in our DFT code at 500 eV (PAW, Γ point, dipole correction) then relaxed it for up to 12 steps, towards 0.12 eV/Å. Atoms tagged 0 stayed where the potentials put them, and those tagged 2 moved as one body. The undoped stacks' and crystalline oxides' values were calculated beforehand in our DFT code, with the same PAW files. A threshold shift is the vacuum step of a blank, which is the same stack with a layer of HfO₂, less this stack's. The learned potential is poor for open 4f shells, so it melted Y in place of Dy, and only the DFT relaxation tells the two apart. There Dy is trivalent, with its 4f electrons held in the core, so their levels are left out of the gap.", "check_against_measurements": "This method missed its check: for six elements, differences between mean shifts were 0.32 V off, where 0.25 was allowed and predicting no change gives 0.44. That supports a large change's direction, and not its size. The other quantities are unchecked. Measured with Dy alone, in other stacks: about −0.25 V from a 1 nm cap, of which an unknown share reached the interface (Van Elshocht et al., Journal of Vacuum Science and Technology B 27, 209, 2009). Measured with Sr alone, in other stacks: the most negative of five caps of unknown dose (Kirsch et al., Applied Physics Letters, 2008), whose shifts were 0.25 to 0.6 V in size (Sivasubramani et al., VLSI Symposium 2007).", "limits": "There is no silicon channel, gate metal or fixed charge, and the layer was put at the interface by hand. The potentials have no explicit long-range electrostatics. PET-MAD's energies favour large dipoles more than r²SCAN's do, so it probably exaggerates differences between layers. The slab's free faces can set its gap. The melt's height is fixed by an assumed volume for each oxide, which the added thickness mostly repeats.", "note": "This is one small glass. Its step scatters from glass to glass by 0.6 to 1.2 V, depending on the layer, so only the mean of many is a prediction. A state's shares are as our DFT code divides it among the atoms, and another division would give other shares.", "caution": "Some of these results are doubtful; see the notes after them.", "zero_of_the_shifts": "The blank only adds HfO₂ to HfO₂, which should shift nothing, yet its vacuum step lies 0.26 ± 0.05 V from that of the stack with no layer, for an unknown cause. So the zero of these shifts is unsure by about that much, and those from the blank were mostly more negative than the measured ones.", "threshold_shift_of_all_cells_V": {"mean": -0.654, "standard_error": 0.077, "cells": 128, "mean_from_the_stack_with_no_layer": -0.39}, "r2SCAN": {"vacuum_step_hafnia_less_silica_eV": -1.963, "slab_gap_eV": 3.754, "highest_filled_state_shares": {"O": 0.94, "Si": 0.0, "Hf": 0.02, "Sr": 0.0, "Dy": 0.02}, "lowest_empty_state_shares": {"O": 0.39, "Si": 0.0, "Hf": 0.61, "Sr": 0.0, "Dy": 0.0}, "threshold_shift_V": 0.501, "largest_force_left_eV_per_angstrom": 0.119, "dopants": {"Dy": {"effective_coordination_number": 5.32, "oxygen_bond_angstrom": 2.27, "share_of_its_oxygens_on_Si": 0.76, "share_of_its_oxygens_on_Hf": 0.32}, "Sr": {"effective_coordination_number": 5.4, "oxygen_bond_angstrom": 2.566, "share_of_its_oxygens_on_Si": 0.92, "share_of_its_oxygens_on_Hf": 0.33}}, "Si_O_Si_bridges": 35, "oxygens_on_one_Si": 26, "O_O_bonds": 0}, "structure_from_the_learned_potentials": {"cell_angstrom": [10.5, 10.5, 29.0], "elements": "O Si O O O O O O O O O O O Si Si Si O O Si Si O O O O Si Si O Si Si O Si O Si O O O O Si O Si Si O O O Si O O O O O Si O O O O O O O Si O Si O Si O O Si Si Si Si O O O Hf O O Hf Hf O O O O O O O O O O O O Hf O O O Hf O Hf O O O O O O Hf O Hf O O Hf Hf Hf O O Hf O O O Hf Hf O O O O Hf O Hf Hf O Hf O Hf O Hf O O Hf Hf O O O Hf O O O Hf Sr Dy Dy Dy O O O O Sr O O O Dy Dy O O Dy O O", "tags": "0110011100010000110011011111000110010011100000101001011000011110001100111112112222211121222111121121222111221121222211221121212211222112221112121111111111111111111", "positions_angstrom": [[9.02, 7.674, 5.952], [10.194, 7.244, 19.014], [5.727, 5.965, 10.247], [6.569, 7.898, 8.562], [5.704, 0.952, 7.604], [5.63, 6.79, 14.493], [7.631, 2.374, 11.479], [4.561, 9.635, 11.252], [7.184, 9.766, 6.014], [5.627, 4.313, 5.386], [6.888, 3.154, 7.271], [2.061, 2.078, 9.431], [9.786, 10.264, 5.912], [10.114, 6.482, 6.29], [3.222, 9.884, 6.232], [6.782, 3.162, 5.642], [2.939, 7.421, 10.663], [4.426, 4.75, 15.239], [4.653, 4.762, 6.652], [9.652, 3.538, 5.926], [8.363, 0.89, 16.739], [2.221, 4.849, 9.683], [3.261, 10.345, 7.784], [7.187, 8.901, 16.209], [8.534, 9.765, 16.503], [1.959, 6.481, 9.744], [2.178, 9.924, 10.114], [9.614, 6.896, 11.248], [9.175, 4.836, 8.548], [6.327, 1.685, 5.152], [5.993, 0.391, 6.08], [7.244, 10.036, 10.102], [3.104, 8.982, 11.13], [0.166, 2.249, 5.785], [3.303, 5.57, 6.227], [8.814, 5.462, 11.526], [5.41, 5.811, 7.618], [2.508, 6.942, 6.644], [5.744, 2.649, 9.668], [7.635, 2.404, 13.104], [7.792, 8.782, 9.304], [2.224, 7.022, 8.237], [3.272, 8.268, 6.152], [9.987, 6.098, 7.882], [8.67, 9.215, 6.442], [1.891, 0.118, 5.611], [8.612, 7.858, 10.399], [4.352, 3.371, 7.488], [1.746, 9.933, 14.953], [10.084, 5.055, 5.48], [0.534, 0.724, 6.314], [10.231, 4.064, 9.644], [1.067, 7.062, 5.933], [1.517, 3.451, 13.993], [9.11, 2.605, 13.693], [8.748, 9.251, 8.064], [8.274, 3.358, 5.071], [9.363, 3.619, 7.51], [5.638, 2.512, 8.077], [1.246, 3.324, 11.568], [2.64, 10.345, 13.702], [4.154, 6.886, 16.747], [1.3, 3.497, 9.927], [4.597, 10.316, 5.512], [0.81, 0.624, 7.944], [6.348, 6.304, 8.817], [2.218, 2.678, 12.736], [4.193, 6.417, 15.189], [2.168, 0.381, 8.834], [7.698, 5.417, 8.812], [3.403, 0.824, 19.319], [0.462, 6.698, 10.337], [9.044, 4.641, 19.817], [7.416, 6.093, 16.774], [8.63, 6.66, 19.259], [1.974, 0.758, 23.497], [5.569, 10.295, 19.644], [0.132, 3.691, 16.411], [3.723, 7.157, 23.928], [3.723, 9.964, 23.869], [7.222, 9.966, 23.877], [7.225, 1.907, 23.927], [3.724, 4.714, 23.874], [7.19, 8.995, 20.192], [7.489, 1.055, 19.519], [5.456, 8.94, 18.213], [8.964, 4.761, 21.921], [4.177, 0.175, 14.061], [8.973, 7.482, 22.113], [8.973, 0.76, 23.499], [5.472, 10.009, 21.915], [8.575, 3.892, 18.027], [2.196, 8.666, 18.31], [7.142, 7.691, 18.035], [0.259, 0.543, 19.485], [1.974, 6.008, 23.501], [8.789, 9.154, 18.063], [6.621, 3.774, 13.352], [8.963, 10.009, 21.915], [6.614, 3.085, 15.919], [7.222, 4.716, 23.882], [5.473, 4.76, 21.92], [5.475, 0.759, 23.501], [5.843, 6.577, 19.094], [5.339, 4.83, 19.831], [3.863, 8.928, 20.3], [3.724, 1.905, 23.927], [0.225, 3.345, 22.401], [7.199, 2.318, 17.716], [1.961, 4.592, 19.811], [1.971, 4.756, 21.919], [5.478, 3.66, 18.237], [3.726, 8.594, 22.398], [1.975, 2.23, 22.11], [5.474, 7.482, 22.116], [1.971, 10.005, 21.914], [3.88, 7.632, 18.58], [9.517, 5.3, 16.475], [0.222, 9.964, 23.867], [0.225, 7.157, 23.927], [5.535, 1.131, 17.982], [8.519, 5.108, 14.703], [0.224, 8.594, 22.397], [0.412, 5.855, 15.08], [7.224, 3.35, 22.404], [1.959, 10.014, 19.709], [7.225, 7.158, 23.929], [3.725, 3.345, 22.401], [0.186, 3.52, 20.29], [8.967, 10.266, 19.806], [0.226, 1.905, 23.926], [8.972, 6.011, 23.504], [5.476, 2.232, 22.115], [7.194, 3.934, 20.319], [6.616, 5.006, 15.21], [5.475, 6.01, 23.505], [8.974, 2.233, 22.113], [0.223, 4.715, 23.872], [0.018, 8.504, 20.057], [3.867, 2.398, 18.093], [3.726, 3.476, 20.273], [1.974, 7.479, 22.111], [3.378, 2.311, 16.183], [7.223, 8.599, 22.401], [6.102, 9.168, 14.033], [10.132, 4.652, 13.305], [0.814, 7.974, 14.501], [2.118, 4.427, 15.846], [6.672, 1.115, 13.46], [3.432, 6.006, 19.694], [9.672, 9.477, 15.423], [2.774, 6.742, 14.563], [0.108, 1.404, 15.314], [10.361, 6.997, 17.415], [2.427, 9.07, 12.646], [2.42, 3.918, 18.025], [4.863, 2.29, 14.542], [5.964, 0.854, 10.998], [10.13, 7.273, 12.738], [0.426, 5.936, 19.671], [6.83, 4.41, 11.119], [3.808, 2.826, 12.666], [1.853, 1.104, 12.972]]}, "structure_after_r2SCAN": {"cell_angstrom": [10.5, 10.5, 29.0], "elements": "O Si O O O O O O O O O O O Si Si Si O O Si Si O O O O Si Si O Si Si O Si O Si O O O O Si O Si Si O O O Si O O O O O Si O O O O O O O Si O Si O Si O O Si Si Si Si O O O Hf O O Hf Hf O O O O O O O O O O O O Hf O O O Hf O Hf O O O O O O Hf O Hf O O Hf Hf Hf O O Hf O O O Hf Hf O O O O Hf O Hf Hf O Hf O Hf O Hf O O Hf Hf O O O Hf O O O Hf Sr Dy Dy Dy O O O O Sr O O O Dy Dy O O Dy O O", "tags": "0110011100010000110011011111000110010011100000101001011000011110001100111112112222211121222111121121222111221121222211221121212211222112221112121111111111111111111", "positions_angstrom": [[9.02, 7.674, 5.952], [9.881, 7.06, 18.893], [5.723, 5.953, 10.242], [6.569, 7.898, 8.562], [5.704, 0.952, 7.604], [5.377, 6.687, 14.465], [7.579, 2.271, 11.427], [4.552, 9.533, 11.38], [7.184, 9.766, 6.014], [5.627, 4.313, 5.386], [6.888, 3.154, 7.271], [2.082, 2.071, 9.399], [9.786, 10.264, 5.912], [10.114, 6.482, 6.29], [3.222, 9.884, 6.232], [6.782, 3.162, 5.642], [2.923, 7.396, 10.662], [4.185, 4.576, 14.991], [4.653, 4.762, 6.652], [9.652, 3.538, 5.926], [8.03, 0.731, 16.648], [2.207, 4.828, 9.72], [3.261, 10.345, 7.784], [6.904, 8.731, 16.078], [8.232, 9.612, 16.391], [1.945, 6.462, 9.741], [2.224, 9.935, 10.121], [9.576, 6.835, 11.211], [9.175, 4.836, 8.548], [6.327, 1.685, 5.152], [5.993, 0.391, 6.08], [7.227, 10.008, 10.109], [3.071, 8.944, 11.158], [0.166, 2.249, 5.785], [3.303, 5.57, 6.227], [8.776, 5.392, 11.446], [5.41, 5.811, 7.618], [2.508, 6.942, 6.644], [5.711, 2.65, 9.665], [7.485, 2.301, 13.042], [7.789, 8.77, 9.296], [2.224, 7.022, 8.237], [3.272, 8.268, 6.152], [9.987, 6.098, 7.882], [8.67, 9.215, 6.442], [1.891, 0.118, 5.611], [8.601, 7.822, 10.369], [4.352, 3.371, 7.488], [1.541, 9.787, 14.966], [10.084, 5.055, 5.48], [0.534, 0.724, 6.314], [10.232, 4.059, 9.618], [1.067, 7.062, 5.933], [1.37, 3.4, 13.919], [8.936, 2.516, 13.675], [8.748, 9.251, 8.064], [8.274, 3.358, 5.071], [9.363, 3.619, 7.51], [5.638, 2.512, 8.077], [1.1, 3.192, 11.515], [2.435, 10.244, 13.733], [3.692, 6.523, 16.63], [1.281, 3.469, 9.905], [4.597, 10.316, 5.512], [0.81, 0.624, 7.944], [6.348, 6.304, 8.817], [2.042, 2.558, 12.699], [3.905, 6.233, 15.019], [2.168, 0.381, 8.834], [7.698, 5.417, 8.812], [3.072, 0.574, 19.173], [0.448, 6.681, 10.332], [8.713, 4.468, 19.69], [7.14, 5.913, 16.682], [8.32, 6.489, 19.156], [1.631, 0.546, 23.362], [5.217, 10.076, 19.485], [-0.122, 3.527, 16.281], [3.38, 6.945, 23.794], [3.38, 9.752, 23.735], [6.879, 9.754, 23.742], [6.882, 1.695, 23.793], [3.381, 4.502, 23.74], [6.848, 8.794, 20.043], [7.164, 0.874, 19.415], [5.103, 8.726, 18.048], [8.621, 4.549, 21.786], [3.959, 0.084, 14.112], [8.63, 7.27, 21.979], [8.63, 0.548, 23.365], [5.129, 9.797, 21.781], [8.298, 3.715, 17.906], [1.857, 8.423, 18.176], [6.836, 7.517, 17.906], [-0.065, 0.329, 19.361], [1.631, 5.796, 23.367], [8.472, 8.989, 17.95], [6.47, 3.675, 13.239], [8.62, 9.797, 21.781], [6.362, 2.975, 15.826], [6.879, 4.504, 23.748], [5.13, 4.548, 21.786], [5.132, 0.547, 23.366], [5.518, 6.372, 18.935], [5.001, 4.636, 19.694], [3.522, 8.69, 20.165], [3.381, 1.693, 23.792], [-0.118, 3.133, 22.267], [6.889, 2.167, 17.619], [1.625, 4.368, 19.691], [1.628, 4.544, 21.784], [5.139, 3.47, 18.109], [3.383, 8.382, 22.264], [1.632, 2.018, 21.975], [5.131, 7.27, 21.981], [1.628, 9.793, 21.779], [3.55, 7.397, 18.435], [9.261, 5.129, 16.365], [-0.121, 9.752, 23.732], [-0.118, 6.945, 23.792], [5.23, 0.939, 17.867], [8.303, 5.028, 14.595], [-0.119, 8.382, 22.263], [0.223, 5.713, 15.051], [6.881, 3.138, 22.27], [1.623, 9.774, 19.573], [6.882, 6.946, 23.795], [3.382, 3.133, 22.266], [-0.159, 3.328, 20.168], [8.628, 10.088, 19.68], [-0.117, 1.693, 23.792], [8.63, 5.799, 23.37], [5.133, 2.02, 21.981], [6.862, 3.722, 20.17], [6.378, 4.89, 15.079], [5.132, 5.798, 23.37], [8.631, 2.021, 21.978], [-0.12, 4.503, 23.738], [-0.289, 8.295, 19.959], [3.553, 2.179, 17.981], [3.401, 3.252, 20.15], [1.631, 7.267, 21.977], [3.124, 2.191, 16.066], [6.88, 8.387, 22.267], [5.793, 9.041, 13.826], [9.983, 4.537, 13.257], [0.584, 7.844, 14.519], [1.906, 4.297, 15.809], [6.482, 1.031, 13.356], [3.106, 5.779, 19.558], [9.412, 9.355, 15.352], [2.548, 6.652, 14.326], [-0.126, 1.247, 15.241], [10.031, 6.869, 17.292], [2.299, 9.029, 12.617], [2.081, 3.665, 17.934], [4.654, 2.18, 14.444], [5.898, 0.809, 10.947], [10.023, 7.189, 12.721], [0.116, 5.728, 19.495], [6.798, 4.335, 11.038], [3.627, 2.641, 12.559], [1.626, 1.016, 13.051]]}, "notes_on_the_results": {"known_limit": "Where our DFT code holds a lanthanide's 4f shell in the core, it uses pslibrary's PAW files with an added f projector. That projector was set by agreement with VASP, so a repeat in VASP isn't wholly independent. "}, "run_times": ["melt and quench of 2 cells with the learned potential PET-MAD, 64 runs (163 atoms): 3,008 to 5,317 s each on 4 vCPUs (AMD EPYC, Intel Xeon).", "r²SCAN relaxation in our DFT code, 128 runs (163 atoms): 132 to 800 s each on 16 vCPUs (AMD EPYC, Intel Xeon).", "HSE06 single point in our DFT code, 4 runs (163 atoms): 485 to 1,202 s each on 16 vCPUs (AMD EPYC, Intel Xeon)."]}